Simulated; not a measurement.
{"formula": "Ge5Si11", "space_group": "P1", "property": "spin–orbit splittings at the band edges", "method": {"name": "r²SCAN with spin–orbit coupling", "program": "dft", "known_error": "In our tests on 11 semiconductors with no atom heavier than tellurium, r²SCAN's split-off energies were typically 5% under the measured ones (in Carrier and Wei, arXiv:cond-mat/0403409), while its gaps are usually too narrow, and its spin splittings have had only one test against measurement (Sakano et al., arXiv:1205.3005)."}, "notes": ["The bands, and so the gap, were made self-consistent with spin–orbit coupling, with no atom moved.", "Coordinates of k are in the reciprocal axes of the conventional cell."], "values": {"r²SCAN_gap_without_the_coupling_eV": 0.74, "r²SCAN_gap_with_the_coupling_eV": 0.7, "valence_top_at": "Γ", "conduction_bottom_at": "near k = (0.42, 0.17, −0.17)", "valence_split_off_energy_eV": 0.13, "valence_spin_splitting_meV": 0, "valence_spin_splitting_coefficient_α_eV_Å": "under 0.05", "conduction_spin_splitting_meV": 0}, "structure": {"cell": {"a": 6.746, "b": 10.303, "c": 10.304, "alpha": 81.78, "beta": 83.73, "gamma": 70.9}, "sites": [["Ge", "1a", 0, 0, 0], ["Ge", "1a", 0.0012, 0.2508, 0.2502], ["Ge", "1a", 0.0026, 0.8747, 0.3741], ["Ge", "1a", 0.3693, 0.6746, 0.7389], ["Ge", "1a", 0.3714, 0.4253, 0.4812], ["Ge", "1a", 0.3719, 0.0438, 0.6136], ["Ge", "1a", 0.4946, 0.4347, 0.6924], ["Ge", "1a", 0.5025, 0.1852, 0.4356], ["Ge", "1a", 0.8723, 0.7317, 0.5513], ["Ge", "1a", 0.8784, 0.3564, 0.674], ["Si", "1a", 0.0007, 0.6251, 0.1264], ["Si", "1a", 0.0001, 0.375, 0.8794], ["Si", "1a", 0.3711, 0.2931, 0.8656], ["Si", "1a", 0.3738, 0.547, 0.1103], ["Si", "1a", 0.3793, 0.17, 0.2312], ["Si", "1a", 0.3799, 0.7965, 0.3584], ["Si", "1a", 0.379, 0.9192, 0.9876], ["Si", "1a", 0.4967, 0.8105, 0.562], ["Si", "1a", 0.4994, 0.3132, 0.0637], ["Si", "1a", 0.4984, 0.0608, 0.8182], ["Si", "1a", 0.5018, 0.9369, 0.188], ["Si", "1a", 0.502, 0.5654, 0.3093], ["Si", "1a", 0.5016, 0.6868, 0.9424], ["Si", "1a", 0.8707, 0.2367, 0.0467], ["Si", "1a", 0.8692, 0.9836, 0.7971], ["Si", "1a", 0.8729, 0.8577, 0.1716], ["Si", "1a", 0.8732, 0.4874, 0.2966], ["Si", "1a", 0.874, 0.608, 0.9261], ["Si", "1a", 0.878, 0.1089, 0.4239], ["Si", "1a", 0.9922, 0.7503, 0.7564], ["Si", "1a", 0.9958, 0.4991, 0.4983], ["Si", "1a", 0.9956, 0.1209, 0.6269]], "relaxed_in": "r²SCAN", "starting_structure": "a calculated one from the Open Quantum Materials Database"}, "ground_state": {"method": "r²SCAN", "program": "dft", "energy_above_hull_meV_per_atom": 7, "magnetic_order": "none"}, "notes_on_the_results": {"notes": ["Without the coupling, the valence edge at Γ has three levels within 19 meV. With it, the second pair of levels there lies 14 meV lower than the first, and the third 135 meV lower. That fits one threefold level which the crystal field has split, with a split-off energy of 127 meV, though the levels' orbitals weren't examined.", "Without the coupling, the conduction edge isn't a threefold level that lies clear of the other bands, so it gets no split-off energy.", "Spins at the valence edge: the band's two branches lie within 1 meV of each other. Near Γ they have no splitting that is linear in k, or one with a coefficient under 0.05 eV Å.", "Spins at the conduction edge: the band's two branches lie within 1 meV of each other. The edge lies 0.190 Å⁻¹ from the zone-boundary point k = (0.5, 0, 0), where time reversal makes them meet, and 158 meV lower than the band there. That is more than the splitting, so the edge has been moved by something else, and no linear coefficient describes it.", "The remaining notes are on the crystal's structure and ground state.", "At its size, the gap in r²SCAN is typically 20 to 40% too narrow, by our tests, and can be under half the real one."]}, "run_times": {"this_property": ["r²SCAN+SOC single point with band energies (32 atoms, 32 k-points, with a search for the band edges over many further k-points): 3.2 min on 16 vCPUs (AMD EPYC)."]}}